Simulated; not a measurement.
{"title": "Cl* + H* → HCl(g), at neighbouring atoms of two dimers in one row (Si–Cl and Ge–H) on otherwise H-covered Si(001)-2×1", "sort": "recombinative desorption", "process": "epitaxy on Si from the vapour, or its doping, pretreatment or contamination", "equation": "Cl* + H* → HCl(g)", "surface": "H-covered Si(001)-2×1: rows of dimers, eight to a cell. Each dangling bond bears H, except at the reacting site. The site is neighbouring atoms of two dimers in one row (Si and Ge), of which the first bears Cl and the second H. In the equation, * marks a group on the surface.", "series": [{"series": "recombinative desorption, as the reaction changes (crystal: Si; face: (001)-2×1; cover of the other sites: H; site: neighbouring atoms of two dimers in one row; site's atoms: Si and Ge)", "what_changes": "the reaction", "here": "Cl* + H* → HCl(g), at neighbouring atoms of two dimers in one row (Si–Cl and Ge–H)"}, {"series": "recombinative desorption, as the site's atoms change (reaction: Cl* + H* → HCl(g); crystal: Si; face: (001)-2×1; cover of the other sites: H; site: neighbouring atoms of two dimers in one row)", "what_changes": "the site's atoms", "here": "at neighbouring atoms of two dimers in one row (Si–Cl and Ge–H)"}, {"series": "recombinative desorption, as the site changes (reaction: Cl* + H* → HCl(g); crystal: Si; face: (001)-2×1; cover of the other sites: H; site's atoms: Si and Ge)", "what_changes": "the site", "here": "at neighbouring atoms of two dimers in one row (Si–Cl and Ge–H)"}, {"series": "recombinative desorption, as the cover of the other sites changes (reaction: Cl* + H* → HCl(g); crystal: Si; face: (001)-2×1; at neighbouring atoms of two dimers in one row (Si–Cl and Ge–H))", "what_changes": "the cover of the other sites", "here": "H"}, {"series": "recombinative desorption, as the crystal changes (reaction: Cl* + H* → HCl(g); face: (001)-2×1; cover of the other sites: H; strain: that of growth on Si; at neighbouring atoms of two dimers in one row (Si–Cl and Ge–H))", "what_changes": "the crystal", "here": "Si"}], "method": {"slab": "The slab has 7 atomic layers, and was built at the bulk's r²SCAN+rVV10 lattice constants. Its lowest two layers are held, as is the underside's ending of H. The top's reconstruction and cover were chosen, and weren't tested against others. For this record DFT relaxed all but the 64 held atoms of the slab's 160 (GeSi₁₁₁H₄₇Cl), in a periodic cell of 15.37 by 15.37 Å at 90° (2.36 nm²) that is 25 Å high.", "dft": "Plane-wave PAW DFT in our DFT code, with a cutoff of 510 eV (around which the plane waves fade out), the single k-point (0.25, 0.25), Gaussian smearing of 0.02 eV and a dipole correction. Each gas is one molecule in a box, at the same cutoff. Structures were converged on r²SCAN+rVV10's own forces, to 0.03 eV/Å unless a doubt says otherwise, by our optimiser, in which a learned potential only chooses the next point. Each energy is then a single point with a search for lower electronic states, magnetic ones included. The values in HSE06-D3(BJ), rev-vdW-DF2 and RPBE are such single points on r²SCAN+rVV10's structures, and not those methods' own minima or saddles. RPBE has no dispersion term, so can put a state that dispersion binds, as it does a large adsorbed molecule, far too high.", "search": "Paths were searched with the potential PET-MAD (PET-MAD-S 1.6, learned from r²SCAN without spin), with D3(BJ) added. From 1 choice of reacting atoms it relaxed 95 poses with the bonds half made, tried to climb from 1 of them to saddles, and drove the bonds from 10 other starts, and found 11 paths, repeats included. 2 of the lowest paths were then tried in DFT. The record gives one that runs downhill from the gas if there is one, and otherwise the lowest, preferring those without side reactions. A lower path, or another reaction altogether, may exist.", "clusters": "A value “on a cluster” is the slab's in HSE06-D3(BJ), plus the named method's less HSE06-D3(BJ)'s on H15ClGeSi8, which is cut from each structure around the reacting atoms, with H on its 12 cut bonds. A gas is its own cluster. Those runs are our DFT code's, all-electron and scalar-relativistic, with the functionals in x2c-TZVPPall with added diffuse functions, and with no counterpoise correction. CCSD(T) is on restricted Hartree–Fock orbitals, with a frozen core and frozen natural orbitals, in x2c-TZVPPall, and MP2 adds the step to x2c-QZVPPall with diffuse functions, without extrapolating. Whatever the cluster leaves out, such as most of a molecule's binding by dispersion, stays the hybrid's.", "zero_point_terms": "They are harmonic, from the vibrations of 11 atoms at and around the reacting bonds, with all the others held. Each is for r²SCAN+rVV10's own states, and needn't suit a method whose value is between others."}, "known_errors": ["This sort of step missed our check against measurements. Against 6 measured barriers to the desorption of H₂ from Si, Ge and diamond, and of HCl and HBr from Ge, with zero-point terms added and the lowest of our mechanisms for each, r²SCAN+rVV10 was off by 0.33 eV on average (15% of their mean size), and too high in 4. On the same structures the error was 0.34 eV (15%) in HSE06-D3(BJ), 0.43 eV (19%) in rev-vdW-DF2, 0.49 eV (21%) in RPBE. Of 8 differences over 0.3 eV between those cases, r²SCAN+rVV10 had the right sign in 8, and was off by 0.63 eV (39%) on average. Most of the references rest on desorption peaks with an assumed prefactor, and are uncertain by about 15%. The largest misses, on diamond, are each for one mechanism. ", "In 94 random steps of this kind, a second search with two to four times the tries found a path more than 0.1 eV lower, or one with no barrier, in 6, where barriers averaged 1.0 eV. Six slower ones hadn't ended, and neither search can find a mechanism that wasn't among its routes.", "On our structures, mostly of non-metals, VASP's single points repeated 133 of r²SCAN+rVV10's barriers to 0.008 eV on average (1% of their mean size), and 159 reaction energies to 0.012 eV (1%). A finer k-mesh moved such values by under 0.01 eV on average (under 1%), and by 0.17 eV at most.", "Energies are electronic ones, extrapolated to no smearing, with no zero-point, thermal or entropy terms and no spin–orbit coupling. They hold for this slab and coverage, and the slab's size wasn't varied for this case."], "doubts": ["Some of these results are doubtful; see the notes after them."], "reacting_bonds": {"site_and_mechanism": "the two groups join and leave", "bonds_to_form": ["Cl160–H159"], "bonds_to_break": ["Ge15–H159"], "bonds_free_to_break_or_stay": ["Si11–Cl160"]}, "outcome": "No saddle was found. The path rose to a shallow minimum 2.67 eV above its start. So as far as it was followed, the step needs only the rise to the products apart. The rest of the way to the gas wasn't calculated.", "values": [{"quantity": "rise with no saddle", "definition": "The energy of the products apart less that of the surface before the step. r²SCAN+rVV10 found no saddle on the way. The other methods didn't test for one.", "eV": {"r²SCAN+rVV10": 2.86, "CCSD(T) on a cluster": null, "HSE06-D3(BJ)": 2.87, "rev-vdW-DF2": 2.74, "RPBE": 2.4, "ωB97M-V on a cluster": null}, "agreement": "The slab's 3 methods with dispersion span 0.13 eV, or 5% of r²SCAN+rVV10's value.", "zero_point_term_to_add_eV": {"r²SCAN+rVV10": -0.07}}, {"quantity": "reaction energy", "definition": "The energy of the products apart less that of the surface before the step. It's negative where the step releases energy. The surface after is the lowest of 3 relaxed forms.", "eV": {"r²SCAN+rVV10": 2.86, "CCSD(T) on a cluster": null, "HSE06-D3(BJ)": 2.87, "rev-vdW-DF2": 2.74, "RPBE": 2.4, "ωB97M-V on a cluster": null}, "agreement": "The slab's 3 methods with dispersion agree on the sign, and span 0.13 eV, or 5% of r²SCAN+rVV10's value. RPBE, without dispersion, has the same sign as r²SCAN+rVV10.", "zero_point_term_to_add_eV": {"r²SCAN+rVV10": -0.07}}, {"quantity": "reaction energy before anything leaves", "definition": "The energy of the path's end less that of the surface before the step.", "eV": {"r²SCAN+rVV10": 2.67, "CCSD(T) on a cluster": 2.75, "HSE06-D3(BJ)": 2.63, "rev-vdW-DF2": 2.33, "RPBE": 2.32, "ωB97M-V on a cluster": 2.74}, "agreement": "The slab's 3 methods with dispersion agree on the sign, and span 0.34 eV, or 13% of r²SCAN+rVV10's value. RPBE, without dispersion, has the same sign as r²SCAN+rVV10.", "zero_point_term_to_add_eV": {"r²SCAN+rVV10": -0.04}}, {"quantity": "desorption energy of what leaves", "definition": "The energy of the products apart less that of the path's end. It includes the surface's relaxation afterwards, and no barrier to it was searched for.", "eV": {"r²SCAN+rVV10": 0.19, "CCSD(T) on a cluster": null, "HSE06-D3(BJ)": 0.24, "rev-vdW-DF2": 0.41, "RPBE": 0.07, "ωB97M-V on a cluster": null}, "agreement": "The slab's 3 methods with dispersion agree on the sign, and span 0.22 eV, or 116% of r²SCAN+rVV10's value. RPBE, without dispersion, has the same sign as r²SCAN+rVV10.", "zero_point_term_to_add_eV": {"r²SCAN+rVV10": -0.03}}], "notes": ["CCSD(T) on a cluster gave no energy for the surface after the step. A closed shell or a doublet on the cluster can't stand for the slab's spin.", "HSE06-D3(BJ)'s values, and those on a cluster that build on them, are less sure, since the program warned of the path's end (dispersion reference change).", "ωB97M-V on a cluster gave no energy for the surface after the step. A closed shell or a doublet on the cluster can't stand for the slab's spin."], "states": {"about": "All of these are r²SCAN+rVV10's, unless a key names another method. An atom's number is its place in the cell, and a bonded neighbour is any atom within about 1.3 times the sum of the covalent radii, which at a saddle can be a mere contact. Energies count from the surface before the step, with any arriving gas far away. Stiff vibrations are the harmonic ones above 1300 cm⁻¹, of the atoms around the reacting bonds alone. Bader's charges are left out where their basins were doubtful, and on a slab with covalent bonds between like atoms, where their signs can mislead. Löwdin's are on another scale, and are too positive by the electrons that their orbitals miss, as their mean shows. Atoms' moments are Hirshfeld's. A slab's gap and edges are those of the whole thin slab at its k-points, surface states and underside included, so they aren't the material's own. Those points omit Γ, so they can overstate even the slab's gap, and serve only to compare states. Where a molecule has no bound empty level, its LUMO is a state of its box. The dipole is the whole cell's, and is positive where its positive end is on top.", "in_order": [{"state": "the surface before the step", "is": "a minimum", "energy_eV": 0.0, "lengths_Å": {"Cl160–H159": 3.87, "Ge15–H159": 1.53, "Si11–Cl160": 2.09}, "stiff_vibrations_per_cm": [2074, 2161, 2164], "bonded_neighbours_Å": {"Si11": "Cl160 2.09, Si27 2.35, Si23 2.35, Si12 2.41", "Ge15": "H159 1.53, Si27 2.39, Si31 2.40, Si16 2.45", "H159": "Ge15 1.53", "Cl160": "Si11 2.09"}, "loewdin_charges_e": {"Si11": 0.37, "Ge15": 0.03, "H159": -0.01, "Cl160": -0.25, "mean of all atoms": 0.04}, "gap_eV": {"r²SCAN+rVV10": 1.97, "HSE06-D3(BJ)": 2.43}, "band_edges_from_the_vacuum_eV": {"r²SCAN+rVV10": {"highest_filled": -5.47, "lowest_empty": -3.5}, "HSE06-D3(BJ)": {"highest_filled": -5.73, "lowest_empty": -3.3}}, "dipole_e_Å": 0.07}, {"state": "the path's start", "is": "a minimum", "energy_eV": 0.0, "lengths_Å": {"Cl160–H159": 3.87, "Ge15–H159": 1.53, "Si11–Cl160": 2.09}}, {"state": "the path's end", "is": "a minimum", "energy_eV": 2.67, "lengths_Å": {"Cl160–H159": 1.29, "Ge15–H159": 4.39, "Si11–Cl160": 2.74}, "stiff_vibrations_per_cm": [2136, 2154, 2853], "bonded_neighbours_Å": {"Si11": "Si27 2.30, Si23 2.32, Si12 2.40", "Ge15": "Si27 2.45, Si31 2.46, Si16 2.52", "H159": "Cl160 1.29", "Cl160": "H159 1.29"}, "loewdin_charges_e": {"Si11": 0.23, "Ge15": -0.23, "H159": 0.29, "Cl160": -0.03, "mean of all atoms": 0.04}, "gap_eV": {"r²SCAN+rVV10": 1.13, "HSE06-D3(BJ)": 1.48}, "dipole_e_Å": 0.32}, {"state": "the surface after the step", "is": "a minimum", "stiff_vibrations_per_cm": [2158, 2160], "bonded_neighbours_Å": {"Si11": "Si27 2.33, Si23 2.33, Si12 2.40", "Ge15": "Si27 2.39, Si31 2.39, Si16 2.46"}, "loewdin_charges_e": {"Si11": 0.03, "Ge15": -0.05, "mean of all atoms": 0.04}, "moments_muB": {"cell": 0.0, "Si11": -0.56, "Ge15": 0.52}, "gap_eV": {"r²SCAN+rVV10": 1.06, "HSE06-D3(BJ)": 1.41}, "band_edges_from_the_vacuum_eV": {"r²SCAN+rVV10": {"highest_filled": -5.12, "lowest_empty": -4.06}, "HSE06-D3(BJ)": {"highest_filled": -5.29, "lowest_empty": -3.88}}, "dipole_e_Å": 0.19}, {"state": "the leaving gas", "is": "a molecule of HCl", "lengths_Å": {"Cl160–H159": 1.28}, "stiff_vibrations_per_cm": [2970], "bonded_neighbours_Å": {"H159": "Cl160 1.28", "Cl160": "H159 1.28"}, "loewdin_charges_e": {"H159": 0.28, "Cl160": -0.19, "mean of all atoms": 0.05}, "homo_lumo_gap_eV": {"r²SCAN+rVV10": 7.77, "HSE06-D3(BJ)": 8.29}}]}, "structures": {"about": "Positions in Å of the reacting groups and the atoms that hold them, with the vacuum along +z. The slab is periodic in its plane, so two bonded atoms may be printed a cell apart. The minima and saddles are r²SCAN+rVV10's.", "the path's start": "Si11 8.41 7.67 14.95; Si12 10.82 7.68 14.99; Ge15 8.40 11.53 15.03; Si16 10.85 11.53 15.00; Si23 7.79 5.75 13.76; Si27 7.79 9.60 13.75; Si31 7.79 13.47 13.77; H159 7.84 11.52 16.46; Cl160 7.63 7.68 16.89", "the path's end": "Si11 8.48 7.75 14.58; Si12 10.84 7.70 14.95; Ge15 8.26 11.56 15.42; Si16 10.75 11.55 15.04; Si23 7.77 5.72 13.71; Si27 7.76 9.79 13.79; Si31 7.81 13.38 13.82; H159 6.22 7.88 16.69; Cl160 7.42 7.65 17.10"}, "notes_on_the_results": {"doubts": ["Another proposed path, which might be lower, came to nothing in DFT. It reacted in another way first.", "The products apart have unpaired spins, which the path's end lacks, and the stretch on which those unpair wasn't calculated."]}, "run_times": ["relaxations with the learned potential PET-MAD and D3(BJ) (160 atoms): 41 s on 8 vCPUs (AMD EPYC).", "search for the step's paths with the learned potential PET-MAD and D3(BJ) (160 atoms): 1,427 s on 16 vCPUs (AMD EPYC).", "r²SCAN+rVV10 relaxation in our DFT code, with the learned potential PET-MAD choosing the steps, 5 runs (158 to 160 atoms): 48 to 321 s each on 16 vCPUs (AMD EPYC).", "r²SCAN+rVV10 single point in our DFT code, with a search for lower electronic states, 8 runs (158 to 160 atoms): 122 to 440 s each on 16 vCPUs (AMD EPYC).", "r²SCAN+rVV10 search for saddles and their ends in our DFT code, with the learned potential PET-MAD choosing the steps (160 atoms): 21,319 s on 16 vCPUs (Intel Xeon).", "r²SCAN+rVV10 relaxation of a molecule in our DFT code, with the learned potential PET-MAD choosing the steps (2 atoms): 17 s on 8 vCPUs (AMD EPYC).", "r²SCAN+rVV10 single point of a molecule in our DFT code, with a search for lower electronic states (2 atoms): 14 s on 8 vCPUs (AMD EPYC).", "rev-vdW-DF2 single point of a molecule in our DFT code, with a search for lower electronic states (2 atoms): 20 s on 8 vCPUs (Intel Xeon).", "RPBE single point of a molecule in our DFT code, with a search for lower electronic states (2 atoms): 10 s on 8 vCPUs (AMD EPYC).", "HSE06-D3(BJ) single point of a molecule in our DFT code, with a search for lower electronic states (2 atoms): 19 s on 8 vCPUs (AMD EPYC).", "rev-vdW-DF2 single point in our DFT code, with a search for lower electronic states (160 atoms): 110 s on 16 vCPUs (AMD EPYC).", "RPBE single point in our DFT code, with a search for lower electronic states (160 atoms): 73 s on 16 vCPUs (AMD EPYC).", "HSE06-D3(BJ) single point in our DFT code, with a search for lower electronic states (160 atoms): 21 s on one H200.", "rev-vdW-DF2 single points on 2 structures in our DFT code, with a search for lower electronic states (160 atoms): 336 s on 16 vCPUs (AMD EPYC).", "RPBE single points on 2 structures in our DFT code, with a search for lower electronic states (160 atoms): 216 s on 16 vCPUs (AMD EPYC).", "HSE06-D3(BJ) single points on 2 structures in our DFT code, with a search for lower electronic states (160 atoms): 39 s on one H200.", "r²SCAN+rVV10 force constants by finite differences in our DFT code, 3 runs (158 to 160 atoms): 967 to 2,188 s each on 16 vCPUs (AMD EPYC).", "r²SCAN+rVV10 force constants by finite differences in our DFT code (2 atoms): 44 s on 8 vCPUs (Intel Xeon).", "single points of a molecule or a capped cluster in HSE06-D3(BJ), ωB97M-V, r²SCAN+rVV10, in a triple-zeta basis, in our DFT code, 3 runs (2 to 25 atoms): 7 to 72 s each on 8 vCPUs (Intel Xeon).", "CCSD(T) of a molecule or a capped cluster in a triple-zeta basis, with MP2 in a quadruple-zeta one, in our DFT code, 2 runs (25 atoms): 189 to 298 s each on 32 vCPUs (AMD EPYC, Intel Xeon).", "CCSD(T) of a molecule or a capped cluster in a triple-zeta basis, with MP2 in a quadruple-zeta one, in our DFT code (2 atoms): 6 s on 8 vCPUs (Intel Xeon)."]}